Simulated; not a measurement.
{"formula": "Zr2VN2", "space_group": "C2/m", "property": "Bader charges", "method": {"name": "r²SCAN, with Bader's analysis of the density", "program": "our DFT code", "known_error": "In our tests on over 100 crystals, our DFT code's and VASP's mean charges of an element differed by 0.01 e in the median, and by about 0.3 e at most, in perchlorates, where our DFT code's match a calculation with all the electrons."}, "notes": ["Sites are numbered by element in the order of the structure's list, and are given only where an element's atoms differ by 0.05 e or more.", "A Bader charge is not an oxidation state: in a salt it's usually smaller, and in an alloy it also counts how the atoms share the space.", "Our own script averages the atoms' charges, and gives any maximum of the density on a bond between two like atoms of a non-metal or metalloid to those atoms.", "Electrons between the atoms, as in an electride, count as an atom's unless the density has a maximum there."], "structure": {"cell": {"a": 10.047, "b": 4.643, "c": 6.149, "beta": 115.75}, "sites": [["Zr", "4i", 0.0246, 0, 0.2732], ["Zr", "4i", 0.3222, 0, 0.8911], ["V", "4i", 0.3614, 0, 0.3939], ["N", "4i", 0.1724, 0, 0.0898], ["N", "4i", 0.4923, 0, 0.7432]], "relaxed_in": "r²SCAN", "starting_structure": "a calculated one from the Alexandria database"}, "values": {"mean_charges_e": {"Zr": 1.67, "V": 0.46, "N": -1.9}, "charges_of_unlike_sites_e": {"Zr1": 1.54, "Zr2": 1.8}, "mean_basin_volumes_Å3": {"Zr": 13.3, "V": 14.5, "N": 11.7}}, "ground_state": {"method": "r²SCAN", "program": "our DFT code", "energy_above_hull_meV_per_atom": 38, "magnetic_order": "none"}, "run_times": {"this_property": ["Our DFT code, r²SCAN single point with Bader charges (10 atoms, 768 k-points): 13 s on 16 vCPUs (AMD EPYC)."]}}